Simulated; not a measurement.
{"formula": "TaC2H6SeCl5", "space_group": "Cmc2_1", "property": "effective masses", "method": {"name": "r²SCAN+rVV10 without spin–orbit coupling or phonons, as the bare bands' conductivity masses, averaged over each edge's carriers at 300 K", "program": "The DFT code and BoltzTraP2 26.3.1"}, "notes": ["A carrier's mass is the harmonic mean over directions.", "The distance to the next band is the least at one k-point, among the states within 0.1 eV of the edge.", "Spin–orbit coupling on its heavy atoms can change the masses markedly.", "Coordinates of k are in the reciprocal axes of the conventional cell.", "The remaining notes are on the crystal's structure and ground state.", "In a crystal of molecules, the gap in r²SCAN+rVV10 was typically 35 to 45% narrower than by G₀W₀ in our tests."], "caution": "Some of these results are doubtful; see the notes after them.", "values": {"electron_mass_mₑ": 8.5, "electron_masses_by_direction_mₑ": {"along c": 3.5, "along a": 20, "along b": 46}, "electron_density_of_states_mass_mₑ": 13, "effective_density_of_conduction_states_at_300_K_per_cm3": 1.2e+21, "conduction_bottom_at": "Γ", "distance_to_the_next_conduction_band_eV": 0.0, "hole_mass_mₑ": 3.4, "hole_masses_by_direction_mₑ": {"along b": 1.8, "along a": 3.8, "along c": 14}, "hole_density_of_states_mass_mₑ": 4.5, "effective_density_of_valence_states_at_300_K_per_cm3": 2.4e+20, "valence_top_at": "Γ", "distance_to_the_next_valence_band_eV": 0.0}, "structure": {"cell": {"a": 7.995, "b": 11.837, "c": 10.759}, "sites": [["Ta", "4a", 0, 0.2072, 0], ["C", "8b", 0.1803, 0.4459, 0.1929], ["H", "8b", 0.1723, 0.4709, 0.7352], ["H", "8b", 0.1639, 0.3788, 0.261], ["H", "8b", 0.2023, 0.0639, 0.6433], ["Se", "4a", 0, 0.4359, 0.0716], ["Cl", "4a", 0, 0.0193, 0.9454], ["Cl", "4a", 0, 0.1736, 0.2131], ["Cl", "4a", 0, 0.277, 0.7966], ["Cl", "8b", 0.2115, 0.269, 0.5032]], "relaxed_in": "r²SCAN+rVV10", "starting_structure": "a calculated one from the Materials Project"}, "ground_state": {"method": "r²SCAN+rVV10", "program": "dft", "energy_above_hull_meV_per_atom": 19, "magnetic_order": "none"}, "notes_on_the_results": {"notes": ["With spin–orbit coupling the conduction bottom is at a point near k = (0, 0.25, 0), so the electrons' masses may differ from these."], "on_the_method": {"known_error": "We have no test on crystals of molecules or on bands as narrow as its electrons' and holes', whose masses depend strongly on the functional, and whose real carriers often hop as small polarons."}}, "run_times": {"this_property": ["r²SCAN+rVV10 single point with band energies, 5 runs (30 atoms, 24 k-points): from 7 s (bands at 26 k-points) to 69 s (bands at 320 k-points) on 16 vCPUs (AMD EPYC), summing to 3.5 min.", "r²SCAN+rVV10 single point with band energies (30 atoms, 24 k-points, bands at 1 k-point): 23 s on 4 vCPUs (AMD EPYC).", "BoltzTraP2, band interpolation and Boltzmann transport (30 atoms, 8 bands, 406 irreducible k-points): 4 s on 4 vCPUs (AMD EPYC).", "Together these used 57 vCPU-minutes."]}}